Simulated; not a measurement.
{"formula": "C4H3BrN2", "space_group": "P2_1/c", "property": "orbital make-up of the electronic states", "method": {"name": "r²SCAN+rVV10, with Löwdin's projections of the states", "program": "our DFT code", "known_error": "In our tests on 61 crystals, our DFT code and VASP agreed within 0.05 eV on a centre and 1 point on a share nine times in ten, but another choice of orbitals often changes a share by 10 to 60% of itself, and typically moves a centre by 0.1 eV, or by 0.3 for an early metal's d and 0.7 for a metal's p."}, "notes": ["Our DFT code projects the states on free atoms' orbitals, made orthogonal by Löwdin's method, and our own script averages over energy, so counts and shares are approximate.", "A shell's centre is the mean energy of the middle 80% of its filled states, over all its element's atoms, and its marks are the means around their 10% and 90% points. Its count includes its share of the bonds, so a formally empty shell has one too.", "Energies are from the valence-band top, and states are counted down to −12 eV. A shell may have gaps between its marks, so its centre is a mean and needn't be a level. Weight in a distant band can pull a mark far out, and the centre too.", "The shares of the highest filled and the lowest empty state are means over any states that are degenerate with them. Those within 0.3 eV can differ, since a flatter band nearby can outweigh that state.", "The rest of the states lies in shells that aren't named, such as most elements' outer s, or in no orbital, as between the atoms.", "These states are calculated without spin–orbit coupling, which would split Br 4p.", "The remaining notes are on the crystal's structure and ground state.", "In a crystal of molecules, the gap in r²SCAN+rVV10 was typically 35 to 45% narrower than by G₀W₀ in our tests."], "caution": "Some of these results are doubtful; see the notes after them.", "values": {"filled_shells": {"C 2p": {"electrons_per_atom": 2.6, "centre_eV": -5.47, "lower_mark_eV": -10.2, "upper_mark_eV": -1.4}, "H 1s": {"electrons_per_atom": 0.7, "centre_eV": -6.17, "lower_mark_eV": -10.5, "upper_mark_eV": -3.0}, "N 2p": {"electrons_per_atom": 3.6, "centre_eV": -3.74, "lower_mark_eV": -9.7, "upper_mark_eV": -0.4}, "Br 4p": {"electrons_per_atom": 5.0, "centre_eV": -2.25, "lower_mark_eV": -5.5, "upper_mark_eV": -0.6}}, "shares_within_0.3_eV_of_the_valence_band_top_percent": {"N 2p": 58, "Br 4p": 15, "C 2p": 15, "H 1s": 3, "the rest": 9}, "shares_within_0.3_eV_of_the_conduction_band_bottom_percent": {"C 2p": 59, "N 2p": 35, "the rest": 5}, "shares_of_the_highest_filled_state_percent": {"N 2p": 62, "C 2p": 13, "Br 4p": 12, "H 1s": 3, "the rest": 10}, "shares_of_the_lowest_empty_state_percent": {"C 2p": 60, "N 2p": 33, "H 1s": 1, "the rest": 6}}, "structure": {"cell": {"a": 6.094, "b": 12.438, "c": 6.959, "beta": 115.28}, "sites": [["C", "4e", 0.0069, 0.1854, 0.3577], ["C", "4e", 0.0147, 0.1322, 0.8723], ["C", "4e", 0.2326, 0.6876, 0.1697], ["C", "4e", 0.3381, 0.7131, 0.6725], ["H", "4e", 0.1002, 0.1102, 0.3627], ["H", "4e", 0.1169, 0.0584, 0.8901], ["H", "4e", 0.5232, 0.7071, 0.6885], ["N", "4e", 0.1311, 0.2238, 0.8784], ["N", "4e", 0.213, 0.6223, 0.6513], ["Br", "4e", 0.4175, 0.5611, 0.2097]], "relaxed_in": "r²SCAN+rVV10", "starting_structure": "a measured one from the Crystallography Open Database"}, "ground_state": {"method": "r²SCAN+rVV10", "program": "our DFT code", "energy_above_hull_meV_per_atom": 359, "magnetic_order": "none"}, "notes_on_the_results": {"notes": ["What a shell has below the lowest energy that is counted, as in the 2s bands of N, O and F, is left out, so its count can be short. That limit may run through a band here, so the marks and centres of C 2p and H 1s may depend on it.", "The remaining notes are on the crystal's structure and ground state.", "Its volume ends 5% smaller than in the measured structure from which it began. The calculation leaves out thermal and zero-point expansion."]}, "run_times": {"this_property": ["Our DFT code, r²SCAN+rVV10 single point with density of states (40 atoms, 60 k-points, 450-point k-mesh for the density of states): 51 s on 16 vCPUs (AMD EPYC)."]}}